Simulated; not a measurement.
{"formula": "ThMn4Al8", "space_group": "I4/mmm", "property": "relaxed structure and formation energy", "method": {"name": "r²SCAN", "program": "our DFT code", "known_error": "On magnetic metals in our tests, it missed measured formation enthalpies by 0.08 eV per atom and volumes by 2% on average. Its competing phases and elements may have used one too. Put on one zero, their energies agreed within 0.13 meV per atom in nine of ten, but about one magnetic run in fifty ended in another state."}, "notes": ["A learned potential took the relaxation's first steps, and DFT finished it. No distortion of lower symmetry was looked for, except any that an order of spins or orbitals brings, so the crystal may be unstable against one.", "The values with spin–orbit coupling rest on a further run, with no atom moved and the spins started along c. All the others leave it out. In our tests on ThN and ThTe, the coupling raised the formation energy by 0.01 eV per atom in our DFT code, but by 0.06 and 0.03 in VASP.", "The hull is built from a list of measured and predicted phases of these elements, in the same method. Most of those were relaxed by a learned potential and then loosely by DFT, which in a few left the potential's cell as it was.", "In our tests the cohesive energies of 22 transition metals missed by 0.4 eV per atom on average, and a compound carries its elements' errors in proportion.", "In our tests the cohesive energies of Th to Cm missed by up to 1 eV per atom.", "The states at the Fermi level are averaged over about 0.1 eV.", "A label such as Al1 counts that element's sites, in the structure's order.", "The formation energy is relative to fcc Th, antiferromagnetic δ-Mn (lower in r²SCAN than its usual form) and fcc Al.", "Our list of phases has no other structure of this formula, so none was compared.", "Thorium has no stable isotope, so this crystal is radioactive.", "A non-collinear magnetic order, of which none was calculated, may be lower.", "r²SCAN can give a metal moments that are too large, or that the real one lacks, and can choose the wrong order."], "values": {"formation_energy_eV_per_atom": -0.349, "energy_above_hull_meV_per_atom": 0, "cohesive_energy_eV_per_atom": 4.01, "band_gap_eV": 0.0, "states_at_fermi_level_per_eV_per_atom": 0.44, "unenhanced_sommerfeld_coefficient_mJ_per_K2_per_mol_of_atoms": 1.04, "density_g_per_cm3": 5.34, "volume_Å3_per_atom": 15.98, "magnetic_order": "antiferromagnetic", "kind_of_order_is_decided_in_this_method": true, "net_moment_μB_per_formula_unit": 0.0, "formation_energy_with_spin_orbit_eV_per_atom": -0.351, "band_gap_with_spin_orbit_eV": 0.0, "states_at_fermi_level_with_spin_orbit_per_eV_per_atom": 0.45, "dimensions_of_bonding": 3, "is_polar": false, "nearest_neighbours_Å": {"Mn–Mn": 2.56, "Mn–Al": 2.6, "Th–Al": 3.12}, "neighbours": {"Th": "12 Al (4 at 3.12 and 8 at 3.27 Å) and 8 Mn at 3.43 Å", "Mn": "2 Mn at 2.56 Å, 8 Al (4 at 2.60 and 4 at 2.73 Å) and 2 Th at 3.43 Å [icosahedron]", "Al1": "4 Mn at 2.73 Å, 9 Al (5 at 2.77 to 2.83 and 4 at 3.22 Å) and 1 Th at 3.12 Å", "Al2": "4 Mn at 2.60 Å, 6 Al (2 at 2.79, 2 at 2.83 and 2 at 2.87 Å) and 2 Th at 3.27 Å [distorted icosahedron]"}, "lowest_mixture_of_other_formulas": [{"formula": "MnAl", "space_group": "P4/mmm", "share_of_atoms": 0.385, "formation_energy_eV_per_atom": -0.324, "structure_is_from": "the Materials Project"}, {"formula": "Mn3Al5", "space_group": "I4/mmm", "share_of_atoms": 0.308, "formation_energy_eV_per_atom": -0.283, "structure_is_from": "Alexandria"}, {"formula": "ThAl3", "space_group": "P6_3/mmc", "share_of_atoms": 0.308, "formation_energy_eV_per_atom": -0.429, "structure_is_from": "the Materials Project"}], "energy_above_that_mixture_meV_per_atom": -5}, "structure": {"cell": {"a": 9, "c": 5.128}, "sites": [["Th", "2a", 0, 0, 0], ["Mn", "8f", 0.25, 0.25, 0.25], ["Al", "8i", 0.3463, 0, 0], ["Al", "8j", 0.2747, 0.5, 0]], "relaxed_in": "r²SCAN", "before_relaxation": {"source": "a calculated one from the Materials Project", "space_group": "I4/mmm", "cell": {"a": 8.89, "c": 4.957}, "sites": [["Th", "2a", 0, 0, 0], ["Mn", "8f", 0.25, 0.25, 0.25], ["Al", "8i", 0.3455, 0, 0], ["Al", "8j", 0.277, 0.5, 0]]}}, "notes_on_the_results": {"notes": ["The relaxed crystal is itself among the listed phases, one from the Materials Project, and the Materials Project or the COD lists a sample in its space group."]}, "run_times": {"relaxation_and_ground_state": ["Our DFT code, r²SCAN single point, 13 runs: from 7 s (13 atoms, 256 k-points, light settings) to 59 s (26 atoms, 128 k-points, spin-polarised, light settings) on 4 vCPUs, summing to 6.6 min.", "Our DFT code, r²SCAN single point, 2 runs (26 atoms, spin-polarised): 4 s (128 k-points, light settings) and 6 s (324 k-points) on one H100 GPU.", "Our DFT code, r²SCAN single point, 2 runs (spin-polarised, light settings): 14 s (26 atoms, 128 k-points) and 35 s (52 atoms, 64 k-points) on 16 vCPUs (AMD EPYC).", "Our DFT code, r²SCAN relaxation, 3 runs (spin-polarised): from 49 s (13 atoms, 180 k-points, 5 steps) to 2.4 min (26 atoms, 90 k-points, 6 steps) on 4 vCPUs, summing to 4.7 min.", "Our DFT code, r²SCAN relaxation (26 atoms, 120 k-points, spin-polarised, 5 steps): 46 s on 16 vCPUs (AMD EPYC).", "Our DFT code, r²SCAN single point with band energies (26 atoms, 324 k-points, bands at 77 k-points, spin-polarised): 41 s on 16 vCPUs (AMD EPYC).", "Our DFT code, r²SCAN single point with density of states (26 atoms, 54 k-points, 432-point k-mesh for the density of states, spin-polarised): 53 s on 4 vCPUs (AMD EPYC 9R45).", "Our DFT code, r²SCAN+SOC single point with density of states (26 atoms, 54 k-points, 432-point k-mesh for the density of states): 18 s on one H100 GPU.", "Together these used 85 vCPU-minutes and 28 s of an H100."]}}